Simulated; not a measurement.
{"formula": "Rh2Pt5", "space_group": "C2/m", "property": "relaxed structure and formation energy", "method": {"name": "r²SCAN", "program": "dft", "known_error": "On alloys and other crystals with few anions or none in our tests, it missed measured formation enthalpies by 0.05 eV per atom and volumes by 1.5% on average. Its competing phases and elements may have used any of our builds. Put on one zero, their energies agreed within 0.13 meV per atom in nine of ten, but about one magnetic run in fifty ended in another state."}, "notes": ["A learned potential took the relaxation's first steps, and DFT finished it. No distortion of lower symmetry was looked for, except any that an order of spins or orbitals brings, so the crystal may be unstable against one.", "The values with spin–orbit coupling rest on a further run, with no atom moved and the spins started along c. All the others leave it out.", "The hull is built from a list of measured and predicted phases of these elements, in the same method. Most of those were relaxed by a learned potential and then loosely by DFT, which in a few left the potential's cell as it was.", "In our tests the cohesive energies of 22 transition metals missed by 0.4 eV per atom on average, and a compound carries its elements' errors in proportion.", "The states at the Fermi level are averaged over about 0.1 eV.", "A label such as Pt1 counts that element's sites, in the structure's order.", "The formation energy is relative to fcc Rh and fcc Pt.", "Our list of phases has no other structure of this formula, so none was compared.", "The magnetic orders were compared without spin–orbit coupling, which is strong on Rh, and can change which is lowest.", "r²SCAN can give a metal moments that are too large, or that the real one lacks, and can choose the wrong order."], "structure": {"cell": {"a": 8.759, "b": 3.899, "c": 6.193, "beta": 98.03}, "sites": [["Rh", "4i", 0.2835, 0, 0.8582], ["Pt", "2a", 0, 0, 0], ["Pt", "4i", 0.1439, 0, 0.4304], ["Pt", "4i", 0.4287, 0, 0.2787]], "relaxed_in": "r²SCAN", "before_relaxation": {"source": "a calculated one from the Alexandria database", "space_group": "C2/m", "cell": {"a": 8.796, "b": 3.929, "c": 6.234, "beta": 98.14}, "sites": [["Rh", "4i", 0.2844, 0, 0.8599], ["Pt", "2a", 0, 0, 0], ["Pt", "4i", 0.1442, 0, 0.4283], ["Pt", "4i", 0.4286, 0, 0.2814]]}}, "values": {"formation_energy_eV_per_atom": -0.023, "energy_above_hull_meV_per_atom": 4, "cohesive_energy_eV_per_atom": 5.63, "band_gap_eV": 0.0, "states_at_fermi_level_per_eV_per_atom": 1.24, "unenhanced_sommerfeld_coefficient_mJ_per_K2_per_mol_of_atoms": 2.92, "density_g_per_cm3": 18.73, "volume_Å3_per_atom": 14.96, "magnetic_order": "ferromagnetic", "kind_of_order_is_decided_in_this_method": true, "net_moment_μB_per_formula_unit": 4.01, "formation_energy_with_spin_orbit_eV_per_atom": -0.023, "band_gap_with_spin_orbit_eV": 0.0, "states_at_fermi_level_with_spin_orbit_per_eV_per_atom": 1.28, "dimensions_of_bonding": 3, "is_polar": false, "nearest_neighbours_Å": {"Pt–Pt": 2.73, "Rh–Pt": 2.73}, "neighbours": {"Rh": "10 Pt at 2.73 to 2.78 Å and 2 Rh at 2.74 Å [cuboctahedron]", "Pt1": "6 Pt (4 at 2.73 and 2 at 2.78 Å) and 6 Rh (2 at 2.75 and 4 at 2.78 Å) [cuboctahedron]", "Pt2": "9 Pt (2 at 2.75, 5 at 2.78 and 2 at 2.79 Å) and 3 Rh (1 at 2.76 and 2 at 2.78 Å) [cuboctahedron]", "Pt3": "8 Pt at 2.73 to 2.85 Å and 4 Rh (1 at 2.73, 2 at 2.74 and 1 at 2.77 Å) [cuboctahedron]"}, "lowest_mixture_of_other_formulas": [{"formula": "RhPt3", "space_group": "I4/mmm", "share_of_atoms": 0.571, "formation_energy_eV_per_atom": -0.025, "structure_is_from": "the Materials Project"}, {"formula": "RhPt2", "space_group": "Immm", "share_of_atoms": 0.429, "formation_energy_eV_per_atom": -0.028, "structure_is_from": "Alexandria"}], "energy_above_that_mixture_meV_per_atom": 4}, "notes_on_the_results": {"notes": ["The relaxed crystal is itself among the listed phases, one from Alexandria."]}, "run_times": {"relaxation_and_ground_state": ["The learned potential PET-MAD, first guess at the structure, which DFT may not use (7 atoms): 14 s on 4 vCPUs (AMD EPYC).", "r²SCAN single point, 34 runs: from 7 s (7 atoms, 480 k-points, light settings) to 80 s (14 atoms, 432 k-points, spin-polarised) on 4 vCPUs, summing to 24 min.", "r²SCAN single point, 7 runs (spin-polarised, light settings): from 10 s (7 atoms, 480 k-points) to 21 s (14 atoms, 240 k-points) on 16 vCPUs (AMD EPYC), summing to 1.8 min.", "r²SCAN single point, 2 runs (14 atoms, 240 k-points, spin-polarised, light settings): 3 s each on one H100 GPU.", "r²SCAN relaxation, 5 runs: from 17 s (7 atoms, 400 k-points, 5 steps) to 62 s (7 atoms, 864 k-points, spin-polarised, 4 steps) on 4 vCPUs (Intel Xeon 6975P-C), summing to 3.5 min.", "r²SCAN single point with band energies (7 atoms, 864 k-points, bands at 593 k-points, spin-polarised): 4 s on one H100 GPU.", "r²SCAN single point with density of states (7 atoms, 240 k-points, 1,920-point k-mesh for the density of states, spin-polarised): 56 s on 4 vCPUs (Intel Xeon Platinum 8259CL).", "r²SCAN+SOC single point with density of states (7 atoms, 240 k-points, 1,920-point k-mesh for the density of states): 5 s on one H100 GPU.", "Together these used 2.4 vCPU-hours and 15 s of an H100."]}}